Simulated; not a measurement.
{"formula": "BaPd4In6", "space_group": "I-42m", "property": "Bader charges", "method": {"name": "r²SCAN, with Bader's analysis of the density", "program": "our DFT code", "known_error": "In our tests on over 100 crystals, our DFT code's and VASP's mean charges of an element differed by 0.01 e in the median, and by about 0.3 e at most, in perchlorates, where our DFT code's match a calculation with all the electrons."}, "notes": ["A Bader charge is not an oxidation state: in a salt it's usually smaller, and in an alloy it also counts how the atoms share the space.", "Our own script averages the atoms' charges, and gives any maximum of the density on a bond between two like atoms of a non-metal or metalloid to those atoms.", "Electrons between the atoms, as in an electride, count as an atom's unless the density has a maximum there."], "caution": "The crystal's structure or ground state is in some doubt; see the notes after the results.", "values": {"mean_charges_e": {"Ba": 1.18, "Pd": -0.8, "In": 0.34}, "mean_basin_volumes_Å3": {"Ba": 26.0, "Pd": 21.4, "In": 23.5}}, "structure": {"cell": {"a": 7.107, "c": 10.021}, "sites": [["Ba", "2a", 0, 0, 0], ["Pd", "8i", 0.1693, 0.1693, 0.4194], ["In", "4c", 0, 0.5, 0], ["In", "8i", 0.1806, 0.1806, 0.7001]], "relaxed_in": "r²SCAN", "starting_structure": "a calculated one from the Alexandria database"}, "ground_state": {"method": "r²SCAN", "program": "our DFT code", "energy_above_hull_meV_per_atom": 40, "magnetic_order": "none"}, "notes_on_the_results": {"notes": ["The remaining notes are on the crystal's structure and ground state.", "Another structure of this formula, one from Alexandria in space group P-6m2, lies 37 meV per atom below the crystal."]}, "run_times": {"this_property": ["Our DFT code, r²SCAN single point with Bader charges (11 atoms, 7×7×7 k-mesh): 74 s on 4 vCPUs (Intel Xeon)."]}}